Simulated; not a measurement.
{"fragment": "cyclo[CCCH2CH2CCCH2CH]", "formula": "C8H7", "face": "Ru(0001)", "about": "Part of a network of reactions for the thermal atomic layer deposition of Ru on itself. The slab was cut from the crystal at rev-vdW-DF2's lattice (a = 2.711, c = 4.276 Å), and is 6.4 Å thick, with its lowest 50% of atoms held. In rev-vdW-DF2's tests of this slab with Cl, CO and an adatom, a finer k-mesh than the energies' moved an energy of adsorption by up to 0.01 eV (0.5%), a wider cell (where the site was the same) by 0.01 eV (0.6%), and more held layers by 0.07 eV (3.3%), where the percentages are of those energies' mean size.", "method": "Plane-wave PAW DFT. rev-vdW-DF2 made the structures and vibrations, from starts that learned potentials proposed, and r²SCAN+rVV10, optB88-vdW and RPBE are single points on those structures. optB88-vdW is close kin to rev-vdW-DF2, so their agreement shows little, and RPBE has no dispersion, so it binds large fragments too weakly. A star marks what is adsorbed. Each fragment is alone in its cell on a clean face, where a film that grows is crowded and rough. Energies are electronic, with no zero-point energy unless they say so. The slab is Ru64, with its lowest 32 atoms held, in a cell of 1.02 nm² by 22.5 Å, with a dipole correction. Its k-mesh is 2×2 shifted for structures and 3×3 shifted for energies, which are extrapolated from a Gaussian smearing of 0.2 eV. Each energy had a search for lower electronic states. rev-vdW-DF2's also tested for a magnet, and the other methods have spin only where it found one. Free molecules and solids were relaxed in rev-vdW-DF2 too, in cells and meshes of their own, and each method has one cutoff for them and the slab. Atoms count as bonded within 1.22 times the sum of their covalent radii plus 0.1 Å, and hollows of different stacking aren't told apart. Wavenumbers are with the slab held still, so by the reduced mass the stretch of a bond to one of its atoms is too low, by up to about half where that atom is much the lighter.", "search": "The learned potential PET-MAD relaxed 112 starts, which were made by docking it at random sites. It then tried 96 changes to the lowest. Another learned potential relaxed 144 more starts. DFT relaxed 2 of the proposed structures.", "known_errors": ["Against 9 binding energies of H, O and small molecules on Ru, Rh and Ir, derived from measurements, the mean absolute error was 0.33 eV (29% of the mean size) in rev-vdW-DF2, 0.49 (43%) in r²SCAN+rVV10, 0.33 (29%) in optB88-vdW and 0.29 (25%) in RPBE. In rev-vdW-DF2, all of them were too strong. RPBE's error is mostly that of NH₃ and two alkanes, which it binds too weakly or not at all. In rev-vdW-DF2, 7 differences between them of over 0.2 eV (0.61 on average) were 25% off, and 100% had the right sign. So rev-vdW-DF2 missed our pass mark (0.2 eV and 25%, with differences under 50% off and 85% right in sign). Trends between faces are barely tested. No measured case had a halogen, a precursor or a large ligand, or was on Mo or a compound.", "A random 75 early fragments were searched again, about three times as hard and from another seed. In rev-vdW-DF2 that found a state over 0.1 eV lower (3% of a mean formation energy) in 6 of them, by at most 0.8 eV. The larger ones among them had had about 50 to 65 starts on PET-MAD, where later ones have 112."], "first_starts_that_became_something_else_on_PET-MAD": {"cyclo[CCCCH2CCCH2CH2]* + H*": 3}, "formation_energy_eV": {"reaction": "8 CH4(g) → cyclo[CCCH2CH2CCCH2CH]* + 12.5 H2(g)", "rev-vdW-DF2": 7.07, "r²SCAN+rVV10": 7.96, "optB88-vdW": 7.31, "RPBE": 10.11, "range": "3.04 eV, 37% of their mean size (0.89 eV without RPBE)", "signs": "agree"}, "in_rev-vdW-DF2": {"bonded": "C to 3 Ru (×2); C to 2 Ru (×2); C to 1 Ru", "bonds_to_the_slab_Å": {"C1–Ru(s)": [2.01, 2.23, 2.37], "C2–Ru(s)": [2.11, 2.15, 2.49], "C9–Ru(s)": [2.08, 2.17], "C10–Ru(s)": [2.04, 2.3], "C14–Ru(s)": [2.19]}, "own_bonds_Å": {"C1–C2": 1.44, "C2–C3": 1.53, "C3–C6": 1.56, "C6–C9": 1.53, "C9–C10": 1.4, "C10–C11": 1.52, "C1–C14": 1.45, "C11–C14": 1.53}, "bader_charge_e": -1.04, "bader_charges_e": {"C1": -0.34, "C2": -0.3, "C3": 0.05, "C6": 0.04, "C9": -0.28, "C10": -0.26, "C11": 0.05, "C14": -0.1}, "work_function_eV": {"clean": 5.3, "with_it": 4.38}, "d_band_centre_of_the_bonded_atoms_when_clean_eV": -1.46, "largest_move_of_a_slab_atom_Å": 0.17, "wavenumbers_cm-1": "116 135 194 203 245 269 297 344 386 420 444 495 553 603 678 687 773 776 809 845 890 934 951 989 1009 1032 1103 1134 1146 1177 1228 1235 1265 1313 1353 1412 1413 1437 2822 2874 2920 2941 2971 2992 3013", "poses_and_their_eV_above_it_on_the_structures_mesh": [["C to 3 Ru (×2); C to 2 Ru (×2); C to 1 Ru", 0.0], ["C to 2 Ru (×2); C to 1 Ru (×3)", 0.89]], "structure_Å": "C1 0.00 0.00 1.52; C2 -0.48 -1.34 1.66; C3 -1.19 -1.76 2.95; H4 -0.81 -1.14 3.78; H5 -0.97 -2.81 3.20; C6 -2.73 -1.59 2.77; H7 -3.21 -1.37 3.74; H8 -3.15 -2.56 2.45; C9 -3.08 -0.53 1.74; C10 -2.61 0.79 1.74; C11 -1.66 1.39 2.77; H12 -1.91 2.45 2.94; H13 -1.75 0.87 3.74; C14 -0.26 1.27 2.17; H15 0.56 1.74 2.72; Ru(s) -1.65 -0.51 0.10; Ru(s) 1.27 -0.56 0.07; Ru(s) -0.22 1.86 0.06; Ru(s) -0.25 -2.81 0.10; Ru(s) -4.31 -0.57 0.07; Ru(s) -2.97 1.89 0.05"}, "run_times": ["a search for a fragment's poses with the learned potential PET-MAD (79 atoms): 350 s on 16 vCPUs (AMD EPYC).", "relaxations with a learned potential, and not DFT (79 atoms): 14 s on one shared H100.", "rev-vdW-DF2 relaxation of a slab, 3 runs (64 to 79 atoms): 29 to 120 s each on 16 vCPUs (AMD EPYC, Intel Xeon).", "rev-vdW-DF2 single point on a slab, with a search for lower electronic states, 3 runs (64 to 79 atoms): 16 to 313 s each on 16 vCPUs (AMD EPYC).", "r²SCAN+rVV10 single point on a slab, with a search for lower electronic states, 2 runs (64 to 79 atoms): 128 to 130 s each on 16 vCPUs (AMD EPYC).", "optB88-vdW single point on a slab, with a search for lower electronic states, 2 runs (64 to 79 atoms): 32 to 99 s each on 16 vCPUs (AMD EPYC).", "RPBE single point on a slab, with a search for lower electronic states, 2 runs (64 to 79 atoms): 24 to 136 s each on 16 vCPUs (AMD EPYC, Intel Xeon).", "rev-vdW-DF2 force constants of an adsorbate by finite differences in the DFT code, 3 runs (79 atoms): 327 to 1,286 s each on 16 vCPUs (AMD EPYC)."]}